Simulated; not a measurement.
{"formula": "CsRb3Au6S5", "space_group": "P31m", "property": "relaxed structure and formation energy", "method": {"name": "r²SCAN+rVV10", "program": "our DFT code"}, "notes": ["A learned potential took the relaxation's first steps, and DFT finished it. No distortion of lower symmetry was looked for, except any that an order of spins or orbitals brings, so the crystal may be unstable against one.", "The values with spin–orbit coupling rest on a further run, with no atom moved. All the others leave it out. In our tests on six compounds, our DFT code and VASP differed by 0.01 eV per atom on average in the coupling's effect on the formation energy.", "The hull is built from a list of measured and predicted phases of these elements, in the same method. Most of those were relaxed by a learned potential and then loosely by DFT, which in a few left the potential's cell as it was.", "In our tests the cohesive energies of 22 transition metals missed by 0.4 eV per atom on average, and a compound carries its elements' errors in proportion.", "A label such as S1 counts that element's sites, in the structure's order.", "The formation energy is relative to bcc Cs, bcc Rb, fcc Au and orthorhombic S₈.", "Our list of phases has no other structure of this formula, so none was compared.", "The gap in r²SCAN+rVV10 is typically 20 to 30% too narrow, by our tests.", "With spin–orbit coupling a gap in r²SCAN+rVV10 is usually too narrow, so it needn't be nearer the real one than the gap without."], "values": {"formation_energy_eV_per_atom": -0.709, "energy_above_hull_meV_per_atom": 12, "cohesive_energy_eV_per_atom": 3.48, "band_gap_eV": 2.39, "gap_is_direct": false, "least_direct_gap_eV": 2.44, "density_g_per_cm3": 6.57, "volume_Å3_per_atom": 29.18, "magnetic_order": "none", "formation_energy_with_spin_orbit_eV_per_atom": -0.696, "band_gap_with_spin_orbit_eV": 2.22, "least_direct_gap_with_spin_orbit_eV": 2.34, "dimensions_of_bonding": 3, "is_polar": true, "nearest_neighbours_Å": {"Au–S": 2.32, "Rb–S": 3.33, "Cs–S": 3.55}, "neighbours": {"Cs": "6 S (3 at 3.55 and 3 at 3.66 Å) [CsS₆ trigonal prism]", "Rb": "5 S (2 at 3.33, 1 at 3.57 and 2 at 3.65 Å) and 8 Au at 3.53 to 3.84 Å", "Au": "2 S at 2.32 Å (175° apart) and 1 Au at 2.97 Å", "S1": "3 Au at 2.32 Å and 3 Rb at 3.33 Å [SAu₃Rb₃ octahedron, angles 81 to 104°]", "S2": "2 Au at 2.32 Å (80° apart), 2 Cs at 3.55 and 3.66 Å and 3 Rb (1 at 3.57 and 2 at 3.65 Å)"}, "lowest_mixture_of_other_formulas": [{"formula": "Rb4Au6S5", "space_group": "P-62c", "share_of_atoms": 0.75, "formation_energy_eV_per_atom": -0.715, "structure_is_from": "the Materials Project"}, {"formula": "Cs4Au6S5", "space_group": "P31m", "share_of_atoms": 0.25, "formation_energy_eV_per_atom": -0.742, "structure_is_from": "the Materials Project"}], "energy_above_that_mixture_meV_per_atom": 12}, "structure": {"cell": {"a": 9.945, "c": 5.11}, "sites": [["Cs", "1a", 0, 0, 0], ["Rb", "3c", 0.4007, 0, 0.3115], ["Au", "6d", 0.1724, 0.717, 0.7833], ["S", "2b", "1/3", "2/3", 1.0445], ["S", "3c", 0.7445, 0, 0.5152]], "relaxed_in": "r²SCAN+rVV10", "before_relaxation": {"source": "a calculated one, made by putting other elements into a structure from the Materials Project or the Crystallography Open Database and relaxing it with the learned potential PET-OMat", "space_group": "P31m", "cell": {"a": 10.399, "c": 5.358}, "sites": [["Cs", "1a", 0, 0, 0], ["Rb", "3c", 0.4203, 0, 0.2886], ["Au", "6d", 0.1716, 0.7165, 0.759], ["S", "2b", "1/3", "2/3", 0.9855], ["S", "3c", 0.7496, 0, 0.5343]]}}, "notes_on_the_results": {"notes": ["No moments survive from a start with parallel spins.", "The band gap is indirect, from A to a point near k = (0.35, 0.31, 0.06). The least direct gap lies at a point near k = (0.35, 0.31, 0.02). Here k is in the reciprocal axes of the conventional cell."], "on_the_method": {"known_error": "On compounds with a large volume per atom in our tests, it missed measured formation enthalpies by 0.06 eV per atom and volumes by 1.7% on average. Its competing phases and elements may have used any of our builds. Put on one zero, their energies agreed within 0.13 meV per atom in nine of ten, but about one magnetic run in fifty ended in another state."}}, "run_times": {"relaxation_and_ground_state": ["The learned potential PET-MAD, first guess at the structure, which DFT may not use (15 atoms): 9 s on 4 vCPUs (Intel Xeon).", "Our DFT code, r²SCAN+rVV10 single point, 2 runs (15 atoms): 7 s (16 k-points) and 46 s (24 k-points, spin-polarised) on 4 vCPUs.", "Our DFT code, r²SCAN+rVV10 single point (15 atoms, 128 k-points): 10 s on 16 vCPUs (AMD EPYC).", "Our DFT code, r²SCAN+rVV10 relaxation (15 atoms, 24 k-points, 5 steps): 9 s on 16 vCPUs (AMD EPYC).", "Our DFT code, r²SCAN+rVV10 single point with band energies, 3 runs (15 atoms, 24 k-points): from 9 s (bands at 34 k-points) to 11 s (bands at 42 k-points) on 16 vCPUs (AMD EPYC), summing to 31 s.", "Our DFT code, r²SCAN+rVV10+SOC single point with band energies, 2 runs (15 atoms, 16 k-points): 11 s (bands at 9 k-points) and 14 s (with a search for the band edges over many further k-points) on 16 vCPUs (AMD EPYC).", "Together these used 24 vCPU-minutes."]}}